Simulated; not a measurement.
{"formula": "CdO2", "space_group": "Pa-3", "property": "infrared spectrum", "method": {"name": "r²SCAN, from the harmonic vibrations at Γ and the Born charges", "program": "dft", "known_error": "In our tests of r²SCAN on 200 measured infrared and Raman lines of 41 crystals, half of the frequencies were within 1.6% and nine in ten within 7%, soft ones worst, but no intensity was compared with a measurement."}, "notes": ["By symmetry, the optical modes are Ag + Eg + 3Tg, seen in Raman spectra alone; 5Tu, seen in infrared spectra alone; and 2Au + 2Eu, seen in neither.", "Only a few kinds of bond are examined in naming a mode's motion, so it may also stretch others.", "The lines are at their harmonic, transverse frequencies. Stability away from Γ wasn't calculated. Intensities are areas, averaged over directions and for a mole of the formula as it's written. A relative one has the largest as 100, and is null where symmetry forbids the line. Only the main shares of the kinetic energy are given.", "The remaining notes are on the crystal's structure and ground state.", "The gap of an oxide of Zn, Cd, In or tetravalent Sn in r²SCAN is often half the real one."], "values": {"infrared_active_lines": 5, "strongest_line_cm-1": 223, "its_intensity_km_per_mol": 361, "total_intensity_km_per_mol": 692, "highest_polar_longitudinal_frequency_cm-1": 402, "lines": [{"frequency_cm-1": 81, "symmetry": "Eu", "relative_intensity": null, "raman_active": false, "kinetic_energy": "Cd 89%"}, {"frequency_cm-1": 82, "symmetry": "Tu", "relative_intensity": 2, "raman_active": false, "kinetic_energy": "Cd 86%"}, {"frequency_cm-1": 96, "symmetry": "Au", "relative_intensity": null, "raman_active": false, "kinetic_energy": "Cd 80%, O 20%"}, {"frequency_cm-1": 137, "symmetry": "Tu", "relative_intensity": 3, "raman_active": false, "kinetic_energy": "Cd 89%"}, {"frequency_cm-1": 223, "symmetry": "Tu", "relative_intensity": 100, "raman_active": false, "kinetic_energy": "O 71%, Cd 29%", "motion": "shifts O₂ groups"}, {"frequency_cm-1": 231, "symmetry": "Au", "relative_intensity": null, "raman_active": false, "kinetic_energy": "O 80%, Cd 20%", "motion": "shifts O₂ groups"}, {"frequency_cm-1": 308, "symmetry": "Tu", "relative_intensity": 76, "raman_active": false, "kinetic_energy": "O 88%", "motion": "shifts O₂ groups"}, {"frequency_cm-1": 326, "symmetry": "Eu", "relative_intensity": null, "raman_active": false, "kinetic_energy": "O 89%", "motion": "shifts O₂ groups"}, {"frequency_cm-1": 336, "symmetry": "Tg", "relative_intensity": null, "raman_active": true, "kinetic_energy": "O 100%", "motion": "turns O₂ groups"}, {"frequency_cm-1": 348, "symmetry": "Eg", "relative_intensity": null, "raman_active": true, "kinetic_energy": "O 100%", "motion": "turns O₂ groups"}, {"frequency_cm-1": 359, "symmetry": "Tu", "relative_intensity": 11, "raman_active": false, "kinetic_energy": "O 94%", "motion": "shifts O₂ groups"}, {"frequency_cm-1": 402, "symmetry": "Tg", "relative_intensity": null, "raman_active": true, "kinetic_energy": "O 100%", "motion": "turns O₂ groups"}, {"frequency_cm-1": 872, "symmetry": "Tg", "relative_intensity": null, "raman_active": true, "kinetic_energy": "O 100%", "motion": "stretches O–O"}, {"frequency_cm-1": 874, "symmetry": "Ag", "relative_intensity": null, "raman_active": true, "kinetic_energy": "O 100%", "motion": "stretches O–O"}]}, "structure": {"cell": {"a": 5.314}, "sites": [["Cd", "4a", 0, 0, 0], ["O", "8c", 0.4193, 0.4193, 0.4193]], "relaxed_in": "r²SCAN", "starting_structure": "a calculated one from the Materials Project"}, "ground_state": {"method": "r²SCAN", "program": "dft", "energy_above_hull_meV_per_atom": 177, "magnetic_order": "none"}, "notes_on_the_results": {"notes": ["The Born charges, as means over directions and each element's atoms, are 2.41 for Cd and −1.20 for O. A flat surface's strongest phonon polariton, at which the permittivity is −1, lies at 386 cm⁻¹, and most of its motion is that of lines of higher frequency than the one at 223 cm⁻¹."]}, "run_times": {"this_property": ["r²SCAN DFPT Γ-point phonons, permittivity and Born charges with their ground state (12 atoms, 5×5×5 k-mesh, further k-points of its own for the field's response): 95 s on 4 vCPUs (Intel Xeon 6975P-C)."]}}